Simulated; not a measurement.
{"formula": "W2Mn5SiB2", "space_group": "P4/mbm", "property": "altermagnetism and spin splitting", "method": {"name": "r²SCAN", "program": "dft", "known_error": "Its classing of a given order agreed with a second analysis for all 137 antiferromagnets in our tests, so it is as sure as the calculated order and structure."}, "notes": ["The values leave out spin–orbit coupling.", "The remaining notes are on the crystal's structure and ground state.", "r²SCAN can give a metal moments that are too large, or that the real one lacks, and can choose the wrong order."], "caution": "The crystal's structure or ground state is in some doubt; see the notes after the results.", "values": {"is_altermagnet": false, "largest_spin_moment_within_a_sphere_μB": 1.16, "best_other_order_less_best_altermagnet_meV_per_magnetic_atom": -37}, "structure": {"cell": {"a": 8.506, "c": 2.933}, "sites": [["W", "4g", 0.1767, 0.6767, 0], ["Mn", "2c", 0, 0.5, 0.5], ["Mn", "8j", 0.0635, 0.2139, 0.5], ["Si", "2a", 0, 0, 0], ["B", "4g", 0.3757, 0.8757, 0]], "relaxed_in": "r²SCAN", "starting_structure": "a calculated one from the Alexandria database"}, "ground_state": {"method": "r²SCAN", "program": "dft", "energy_above_hull_meV_per_atom": 148, "magnetic_order": "antiferromagnetic", "kind_of_order_is_decided_in_this_method": false}, "notes_on_the_results": {"notes": ["In the calculated order, spins are parallel out to 2.68 Å, and opposed in all of the Mn1–Mn1 pairs at 2.93 Å and in all of the Mn2–Mn2 pairs at 2.93 Å. An element's sites are numbered as they come in the structure. The real crystal's pattern can be another.", "It isn't an altermagnet, since a translation takes one spin's atoms to the other's, which makes the two spins' bands the same at every k-point. Of the orders that were searched, the best altermagnet lies 37 meV per Mn higher. That compares the best order of each sort on the structure and k-points of the search's rougher runs, and so leaves out what each gains by relaxing.", "The remaining notes are on the crystal's structure and ground state.", "The magnetic order is undecided, since the lowest states are too close to rank with confidence."]}}